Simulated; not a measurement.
{"material": "amorphous Ga₀.₆Lu₀.₄O₁.₅ on 4H-SiC", "family": "amorphous insulators on GaN and silicon carbide", "design": {"channel": "4H-SiC", "host": "Ga", "guest": "Lu", "share": 0.4, "nitrogen": 0}, "what": "one cell of amorphous Ga₀.₆Lu₀.₄O₁.₅", "formula": "Ga28Lu18O69", "method": "Quenched from the melt with the learned potential PET-MAD, which also gave the vibrations, and relaxed with its cell in r²SCAN (our DFT code). The gap with vibrations is from one snapshot, so its difference from the gap at rest is noisy. A gap is at Γ. It passes over one filled level for every 20 anions, and up to as many empty ones that are spread over fewer than ten atoms. The optical permittivity is from r²SCAN in VASP.", "check_against_measurements": {"summary": "Barriers for holes were compared with 18 photoemission values from three groups, mostly of simple oxides on GaN. A change of insulator within one group's values was 0.63 eV off, against 1.03 eV for predicting no change, but among the metal oxides alone it was hardly better than predicting no change. Barriers for electrons failed the same check (1.6 eV off, no better than no change), and oxynitrides, the interface's own dipole and the other properties are unchecked.", "properties": {"barrier for holes": {"bar": "missed, with an error in a change of 0.63 eV, where 0.5 was allowed and predicting no change gives 1.03", "least_change_taken_as_resolved": "0.65 eV"}}, "failed": {"barrier for electrons": "an error in a change of 1.63 eV, against a bar of 0.50 and 1.60 for predicting no change"}}, "known_limit": "Against 12 measured cases on GaN and SiC, ten of this method's conduction edges were within about 0.8 eV, as often high as low. MgO's was about 3 eV too low, and that of an oxide of Al and Ti 1.5 eV too high. So a change in the barrier for electrons between insulators was no better than predicting none.", "caveats": ["By our own rule, a cell is partly crystallised if its cations' strongest Bragg peak is over half a perfect crystal's. Glassy ones have 0.15 to 0.4 of it, and some lie between.", "The hybrid's gaps of these glasses can miss those of real films by about 2 eV either way. Silica's is 9.9 eV against a measured 8.9 (Afanas'ev and Stesmans, 2000), and MgO's barriers on GaN are 2.3 eV for holes and 0.1 for electrons, against a measured 1.2 and 2.8 (Supardan and colleagues, 2019)."], "quench_ps": 15.3, "partly_crystallised": false, "density_g_cm3": 7.024, "optical_permittivity_zz": 3.575, "gap_ev": {"r2scan": 3.181, "hse06": 4.363, "dielectric_dependent_pbe0": 5.389, "dielectric_dependent_pbe0_with_vibrations": 5.167}, "cations": {"Ga": {"anions_around": 4.357, "median_bond_angstrom": 1.872}, "Lu": {"anions_around": 6.889, "median_bond_angstrom": 2.278}}, "largest_force_left_ev_angstrom": 0.042, "structure_from_learned_potential": {"lattice_angstrom": [[11.355, 0.0, 0.0], [0.0, 11.355, 0.0], [0.0, 0.0, 11.355]], "sites_fractional": [["Lu", 0.585, 0.2101, 0.8935], ["Ga", 0.2525, 0.7289, 0.8431], ["Ga", 0.3761, 0.0281, 0.4425], ["Ga", 0.6185, 0.4488, 0.7803], ["Ga", 0.6694, 0.0267, 0.7094], ["O", 0.1138, 0.3553, 0.2736], ["O", 0.7425, 0.2658, 0.9843], ["O", 0.7583, 0.064, 0.8387], ["Ga", 0.0937, 0.4003, 0.9279], ["Lu", 0.8379, 0.9413, 0.9617], ["O", 0.5741, 0.5316, 0.6531], ["O", 0.5329, 0.4437, 0.1262], ["Ga", 0.7428, 0.666, 0.9521], ["O", 0.0032, 0.3584, 0.0527], ["O", 0.4598, 0.9324, 0.1023], ["O", 0.9919, 0.8515, 0.1163], ["O", 0.6761, 0.5389, 0.3652], ["O", 0.4651, 0.8412, 0.8357], ["O", 0.8441, 0.4722, 0.6187], ["Ga", 0.8292, 0.7924, 0.6259], ["O", 0.35, 0.1403, 0.8932], ["Lu", 0.8857, 0.0774, 0.5096], ["Ga", 0.1877, 0.6442, 0.1284], ["Ga", 0.6293, 0.1921, 0.4382], ["O", 0.2065, 0.1108, 0.2463], ["O", 0.6262, 0.5874, 0.8741], ["Lu", 0.2203, 0.5047, 0.7076], ["O", 0.1701, 0.676, 0.3783], ["O", 0.3249, 0.5764, 0.553], ["Ga", 0.2672, 0.3708, 0.1962], ["O", 0.7694, 0.9863, 0.3744], ["Lu", 0.589, 0.6065, 0.2015], ["Ga", 0.9656, 0.5286, 0.5398], ["O", 0.3271, 0.9093, 0.3411], ["O", 0.993, 0.8956, 0.8669], ["O", 0.8406, 0.3725, 0.2188], ["O", 0.7098, 0.316, 0.7549], ["Lu", 0.5598, 0.7141, 0.7257], ["O", 0.6908, 0.0862, 0.5575], ["Lu", 0.3731, 0.9956, 0.7572], ["O", 0.477, 0.6932, 0.0711], ["Ga", 0.8073, 0.3195, 0.6231], ["O", 0.7743, 0.2825, 0.4627], ["Ga", 0.52, 0.8286, 0.9865], ["Ga", 0.4181, 0.7962, 0.2241], ["O", 0.9516, 0.6938, 0.5246], ["O", 0.9001, 0.1946, 0.6641], ["O", 0.5327, 0.0919, 0.7571], ["O", 0.2007, 0.0656, 0.6864], ["Ga", 0.2169, 0.5321, 0.4355], ["Ga", 0.0942, 0.1971, 0.3267], ["O", 0.6597, 0.2145, 0.2644], ["O", 0.1223, 0.6968, 0.7396], ["O", 0.9232, 0.1084, 0.9987], ["O", 0.2596, 0.7791, 0.1743], ["O", 0.9071, 0.6755, 0.9632], ["Ga", 0.5481, 0.2911, 0.1695], ["Lu", 0.0836, 0.1683, 0.069], ["O", 0.2462, 0.2694, 0.0685], ["O", 0.0372, 0.4945, 0.8109], ["O", 0.1567, 0.7085, 0.9777], ["O", 0.5071, 0.73, 0.5465], ["O", 0.3998, 0.2592, 0.2387], ["O", 0.1764, 0.8462, 0.549], ["O", 0.3617, 0.6176, 0.8119], ["Lu", 0.3477, 0.1093, 0.0844], ["O", 0.0883, 0.2389, 0.8762], ["O", 0.0605, 0.1749, 0.4814], ["Ga", 0.8114, 0.6558, 0.3942], ["Ga", 0.1835, 0.1895, 0.5874], ["Ga", 0.39, 0.2901, 0.4003], ["O", 0.2537, 0.4165, 0.8844], ["O", 0.4176, 0.9385, 0.5695], ["O", 0.923, 0.9264, 0.6108], ["O", 0.2419, 0.3094, 0.6788], ["O", 0.314, 0.4284, 0.358], ["O", 0.5012, 0.3756, 0.8689], ["Ga", 0.9134, 0.6948, 0.1292], ["Lu", 0.417, 0.5102, 0.9704], ["Ga", 0.065, 0.783, 0.452], ["Lu", 0.8141, 0.1971, 0.1398], ["O", 0.8577, 0.7526, 0.2749], ["O", 0.2321, 0.8872, 0.8423], ["O", 0.5248, 0.068, 0.3847], ["Lu", 0.8755, 0.2165, 0.8547], ["O", 0.5356, 0.1569, 0.073], ["O", 0.5318, 0.326, 0.4622], ["O", 0.9724, 0.1446, 0.2334], ["O", 0.841, 0.6974, 0.7531], ["O", 0.7531, 0.6295, 0.1131], ["O", 0.0155, 0.9134, 0.3608], ["O", 0.0354, 0.5893, 0.1688], ["Ga", 0.9825, 0.6502, 0.8194], ["Ga", 0.8719, 0.9176, 0.2664], ["Ga", 0.1067, 0.8717, 0.9786], ["Lu", 0.1594, 0.9277, 0.2358], ["O", 0.4355, 0.6573, 0.3261], ["O", 0.7786, 0.9913, 0.1427], ["O", 0.9072, 0.5177, 0.3829], ["O", 0.1778, 0.9986, 0.0544], ["O", 0.6829, 0.8213, 0.9585], ["O", 0.7362, 0.7478, 0.4975], ["O", 0.5734, 0.8379, 0.2871], ["Ga", 0.251, 0.2524, 0.835], ["Ga", 0.9886, 0.4348, 0.1974], ["O", 0.6749, 0.8682, 0.6722], ["O", 0.1126, 0.4718, 0.5444], ["Ga", 0.7813, 0.4102, 0.3619], ["Lu", 0.6058, 0.0094, 0.2154], ["Lu", 0.3339, 0.7658, 0.481], ["Lu", 0.0921, 0.9114, 0.7044], ["Lu", 0.5085, 0.5465, 0.4831], ["Lu", 0.6125, 0.8897, 0.4772], ["O", 0.2784, 0.5123, 0.1141], ["O", 0.3064, 0.1721, 0.4721]]}, "structure_after_r2scan": {"lattice_angstrom": [[11.378, 0.24, -0.054], [0.24, 11.152, -0.029], [-0.054, -0.029, 11.567]], "sites_fractional": [["Lu", 0.5808, 0.2012, 0.9003], ["Ga", 0.2439, 0.7269, 0.8462], ["Ga", 0.3771, 0.0315, 0.4395], ["Ga", 0.6212, 0.4487, 0.7887], ["Ga", 0.673, 0.0339, 0.7054], ["O", 0.1017, 0.3393, 0.2575], ["O", 0.7345, 0.2657, 0.9844], ["O", 0.7545, 0.0651, 0.8396], ["Ga", 0.0831, 0.4023, 0.9289], ["Lu", 0.8347, 0.94, 0.9642], ["O", 0.5921, 0.5308, 0.6571], ["O", 0.5263, 0.4314, 0.1213], ["Ga", 0.7344, 0.6613, 0.9779], ["O", 0.9891, 0.3683, 0.0512], ["O", 0.4541, 0.9212, 0.1086], ["O", 0.0004, 0.8594, 0.1177], ["O", 0.6806, 0.5408, 0.3638], ["O", 0.4773, 0.8336, 0.8319], ["O", 0.8446, 0.4581, 0.5515], ["Ga", 0.8415, 0.7924, 0.6144], ["O", 0.3484, 0.1346, 0.892], ["Lu", 0.8855, 0.0783, 0.5034], ["Ga", 0.1909, 0.6444, 0.1279], ["Ga", 0.6307, 0.1903, 0.4306], ["O", 0.2076, 0.1059, 0.2528], ["O", 0.6398, 0.5878, 0.8763], ["Lu", 0.2132, 0.5055, 0.7104], ["O", 0.1776, 0.6878, 0.3861], ["O", 0.3342, 0.5724, 0.5547], ["Ga", 0.2578, 0.3636, 0.1955], ["O", 0.7692, 0.9953, 0.3695], ["Lu", 0.5812, 0.5892, 0.2001], ["Ga", 0.9723, 0.5411, 0.5161], ["O", 0.328, 0.905, 0.3484], ["O", 0.993, 0.901, 0.8688], ["O", 0.8469, 0.362, 0.2408], ["O", 0.7289, 0.3267, 0.755], ["Lu", 0.6001, 0.7174, 0.7261], ["O", 0.6879, 0.0861, 0.5555], ["Lu", 0.3789, 0.991, 0.7541], ["O", 0.4793, 0.6755, 0.0615], ["Ga", 0.8107, 0.3167, 0.6187], ["O", 0.7738, 0.2694, 0.4612], ["Ga", 0.5119, 0.8181, 0.9875], ["Ga", 0.4185, 0.7966, 0.2379], ["O", 0.9705, 0.7019, 0.5396], ["O", 0.9031, 0.189, 0.6655], ["O", 0.5324, 0.0926, 0.7555], ["O", 0.2016, 0.0749, 0.6923], ["Ga", 0.2242, 0.5395, 0.4398], ["Ga", 0.0877, 0.1885, 0.3275], ["O", 0.6549, 0.2056, 0.2606], ["O", 0.1117, 0.6994, 0.7485], ["O", 0.9209, 0.1086, 0.0025], ["O", 0.2649, 0.7751, 0.1784], ["O", 0.8945, 0.6957, 0.9649], ["Ga", 0.5381, 0.2803, 0.1716], ["Lu", 0.0762, 0.1742, 0.0756], ["O", 0.2403, 0.2634, 0.068], ["O", 0.0223, 0.4964, 0.812], ["O", 0.1571, 0.7133, 0.9825], ["O", 0.5211, 0.7315, 0.5524], ["O", 0.394, 0.2522, 0.2399], ["O", 0.1847, 0.8497, 0.5642], ["O", 0.3473, 0.6063, 0.8168], ["Lu", 0.344, 0.1006, 0.0785], ["O", 0.0795, 0.2367, 0.8812], ["O", 0.057, 0.1773, 0.4805], ["Ga", 0.7973, 0.6674, 0.3605], ["Ga", 0.1806, 0.1935, 0.5843], ["Ga", 0.3865, 0.2927, 0.3974], ["O", 0.2416, 0.4099, 0.8847], ["O", 0.4206, 0.9441, 0.568], ["O", 0.9289, 0.9295, 0.6093], ["O", 0.2306, 0.3108, 0.6816], ["O", 0.2953, 0.4238, 0.3517], ["O", 0.5044, 0.3743, 0.8662], ["Ga", 0.9211, 0.7065, 0.1277], ["Lu", 0.4049, 0.5022, 0.9696], ["Ga", 0.0731, 0.7941, 0.4639], ["Lu", 0.8082, 0.2016, 0.1405], ["O", 0.8548, 0.7737, 0.2599], ["O", 0.2364, 0.889, 0.8433], ["O", 0.5239, 0.0672, 0.3824], ["Lu", 0.873, 0.2165, 0.8562], ["O", 0.5312, 0.1462, 0.0723], ["O", 0.529, 0.3302, 0.4547], ["O", 0.9681, 0.1192, 0.2379], ["O", 0.8309, 0.6958, 0.7411], ["O", 0.7573, 0.614, 0.1285], ["O", 0.0201, 0.919, 0.3678], ["O", 0.0394, 0.5924, 0.1631], ["Ga", 0.9692, 0.657, 0.8201], ["Ga", 0.8824, 0.9415, 0.2623], ["Ga", 0.1068, 0.8792, 0.9808], ["Lu", 0.1583, 0.9251, 0.2379], ["O", 0.4414, 0.6503, 0.3297], ["O", 0.7768, 0.9977, 0.1389], ["O", 0.9173, 0.5411, 0.3598], ["O", 0.1777, 0.0018, 0.057], ["O", 0.6767, 0.8221, 0.9761], ["O", 0.7507, 0.7523, 0.4848], ["O", 0.5752, 0.8324, 0.2922], ["Ga", 0.2376, 0.2412, 0.8304], ["Ga", 0.9783, 0.4427, 0.1991], ["O", 0.6868, 0.8745, 0.6632], ["O", 0.1168, 0.477, 0.5405], ["Ga", 0.7992, 0.4161, 0.3847], ["Lu", 0.6076, 0.002, 0.2141], ["Lu", 0.3426, 0.7689, 0.4932], ["Lu", 0.0923, 0.9214, 0.7105], ["Lu", 0.5219, 0.5458, 0.491], ["Lu", 0.6159, 0.8937, 0.4776], ["O", 0.276, 0.5047, 0.1136], ["O", 0.3055, 0.1782, 0.4745]]}, "run_times": ["r²SCAN and HSE06 on the channel's crystal in our DFT code (8 atoms): 8 s on 16 vCPUs (Intel Xeon).", "melt, quench and vibrations of the glass with PET-MAD, 6 runs (115 atoms): 1,586 to 1,708 s each on 4 vCPUs (AMD EPYC, Intel Xeon).", "r²SCAN relaxation of the glass in our DFT code, 6 runs (115 atoms): 341 to 1,049 s each on 16 vCPUs (Intel Xeon).", "levels of the glass in our DFT code, once with HSE06 and twice with dielectric-dependent PBE0, 6 runs (115 atoms): 651 to 1,281 s each on 16 vCPUs (Intel Xeon).", "melt and quench of the insulator on the channel with PET-MAD, 10 runs (285 atoms): 728 to 1,676 s each on 16 vCPUs (AMD EPYC, Intel Xeon).", "r²SCAN relaxation of the stack in our DFT code, 10 runs (381 atoms): 230 to 863 s each on 16 vCPUs (Intel Xeon)."]}